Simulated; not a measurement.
{"formula": "Cu2CdSi0.875Ge0.125S4", "space_group": "Pmn2_1", "property": "random alloy", "of": {"alloy": "Cu2CdSi1-xGexS4", "x": 0.125}, "method": {"name": "r²SCAN on a special quasirandom cell of 128 atoms, at 0 K and without the entropy of mixing; the gap is HSE06's without spin–orbit coupling, self-consistent on one k-point, plus what a dense mesh adds in the end members, and with degenerate band edges averaged", "program": "The DFT code, and icet 4.0 for the arrangement", "known_error": "In our tests on 80 compounds of Cu or Ag, HSE06 missed the measured gap by 0.35 eV on average, and was usually too narrow."}, "notes": ["In our tests two codes' mixing energies differed by up to 1.3 meV per atom, which here would be 0.10 eV in the interaction parameter.", "The cell holds only 2 Ge atoms, so it is a rough stand-in for a random alloy, above all for the bowing.", "The distances are means over each shared site's 4 nearest atoms."], "values": {"band_gap_eV": 2.23, "band_gap_with_spin_orbit_eV": 2.22, "gap_type": "direct", "valence_top_at": "Γ", "conduction_bottom_at": "Γ", "bowing_at_this_x_eV": 0.23, "end_members_gaps_in_this_structure_eV": {"Cu2CdSiS4": 2.34, "Cu2CdGeS4": 1.68}, "mixing_energy_meV_per_atom": 0.4, "interaction_parameter_eV_per_shared_site": 0.026, "formation_energy_eV_per_atom": -0.626, "density_g_per_cm3": 4.34, "volume_Å3_per_atom": 19.19, "volume_above_vegards_law_percent": 0.0, "mean_nearest_neighbour_distances_Å": {"Si–S": 2.15, "Ge–S": 2.24}}, "structure": {"cell": {"a": 7.623, "b": 6.45, "c": 6.246}, "sites": [["Cu", "4b", 0.2487, 0.1749, 0], ["Cd", "2a", 0, 0.3464, 0.4973], [{"Si": 0.875, "Ge": 0.125}, "2a", 0, 0.6804, 0.9938], ["S", "2a", 0, 0.357, 0.9042], ["S", "2a", 0, 0.7082, 0.3381], ["S", "4b", 0.2246, 0.8409, 0.8651]], "relaxed_in": "r²SCAN", "starting_structure": "one between the relaxed Cu2CdSiS4 and Cu2CdGeS4, both begun in the structure of Cu2CdSiS4, which is a calculated one from the Materials Project"}, "ground_state": {"method": "r²SCAN", "program": "dft", "energy_above_hull_meV_per_atom": 0}, "notes_on_the_results": {"notes": ["The structure is the supercell's average, in Cu2CdSiS4's symmetry, and the atoms lie up to 0.09 Å from its sites. A learned potential took the relaxation's first steps, and DFT finished it.", "The formation energy is relative to fcc Cu, hcp Cd, diamond Si, diamond Ge and orthorhombic S₈."]}, "run_times": {"this_property": ["r²SCAN single point, 2 runs (16 atoms): 42 s (36 k-points, spin-polarised) and 49 s (120 k-points) on 4 vCPUs (Intel Xeon).", "r²SCAN relaxation (16 atoms, 36 k-points, 5 steps): 17 s on 4 vCPUs (AMD EPYC).", "r²SCAN single point with band energies (16 atoms, 36 k-points, bands at 72 k-points): 19 s on 16 vCPUs (Intel Xeon).", "r²SCAN single point with band energies (16 atoms, 36 k-points, bands at 4 k-points): 21 s on 4 vCPUs (Intel Xeon).", "The learned potential PET-MAD, first guess at the structure, which DFT may not use (16 atoms): 10 s on 4 vCPUs (Intel Xeon).", "r²SCAN single point, 5 runs (16 atoms): from 25 s (36 k-points, spin-polarised) to 37 s (64 k-points) on 4 vCPUs (AMD EPYC), summing to 2.7 min.", "r²SCAN relaxation, 2 runs (4 steps): 13 s (16 atoms, 72 k-points) and 2.2 min (128 atoms, 2×2×2 k-mesh) on 16 vCPUs (AMD EPYC).", "r²SCAN single point with band energies, 2 runs: 21 s (16 atoms, 72 k-points, bands at 95 k-points) and 36 s (128 atoms, 1 k-point, bands at 2 k-points) on 16 vCPUs (AMD EPYC).", "r²SCAN single point with band energies, 3 runs (16 atoms): from 11 s (8 k-points, bands at 2 k-points) to 22 s (72 k-points, bands at 4 k-points) on 4 vCPUs (AMD EPYC), summing to 47 s.", "The learned potential PET-MAD, relaxations of the shaken end members, with the choice of their supercell (128 atoms): 59 s on 4 vCPUs (Intel Xeon).", "HSE06 single point with band energies, 4 runs (16 atoms, bands at 2 k-points): from 26 s to 44 s (both of those: 54 k-points) on 16 vCPUs (AMD EPYC), summing to 2.2 min.", "icet and the learned potential PET-MAD, search for a special quasirandom structure, and its relaxation to start DFT from (128 atoms): 40 s on 4 vCPUs (AMD EPYC).", "r²SCAN+SOC single point with band energies, 2 runs (16 atoms, 8 k-points, bands at 2 k-points): 33 to 34 s each on 4 vCPUs (AMD EPYC).", "HSE06 single point with unfolded bands (128 atoms, 1 k-point, bands at 2 k-points): 41 min on 32 vCPUs (AMD EPYC).", "Together these used 24 vCPU-hours.", "Its runs, timed or not, include those on its pure end members."]}}